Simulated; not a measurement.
{"formula": "ZrCr2", "space_group": "I4_1/amd", "property": "surface energy and work function", "of": {"face": "(1 1 0)", "termination": "half a plane of Cr, with Zr at 0.95 Å beneath it as cut"}, "method": {"name": "r²SCAN on a slab", "program": "dft", "known_error": "In our r²SCAN tests on four faces of Fe and Ni, work functions were 0.25 to 1.0 eV too low, and Fe's mean surface energy matched measurement; other magnets' are untested."}, "notes": ["The slab was started in the crystal's magnetic order, and no other was tried at the face.", "The surface stress is rough: in our test on one face of a metal, it went from 0.8 to 1.9 N/m with the mesh and the thickness.", "The moments are sizes, for each element's outermost atoms, however deep those lie. Each is within a sphere whose radius is about 0.4 of its atom's shortest bond, so a change in that bond at the face changes the value by that alone.", "The cut leaves half of one plane on each side, and a face that ends in a whole plane can have very different values.", "The cut breaks 37.9 Zr–Cr (2.93 to 3.13 Å), 15.2 Cr–Cr (2.57 to 2.69 Å) and 7.6 Zr–Zr (3.20 Å) bonds per nm², for the two new faces together.", "The slab is bare and stoichiometric. A learned potential (PET-OMat) chose its cut and starting positions, from which r²SCAN relaxed it. A reconstruction may have been missed, and no other thickness was tried.", "The remaining notes are on the crystal's structure and ground state.", "r²SCAN puts the magnetic metals Cr, Fe and Co too low in energy beside many of their compounds, so one that has been made can seem unstable, most of all where that element is among its competing phases.", "r²SCAN can give a metal moments that are too large, or that the real one lacks, and can choose the wrong order.", "r²SCAN's large moments on Cr made several metals' volumes over 5% too large in our tests."], "caution": "The crystal's structure or ground state is in some doubt; see the notes after the results.", "values": {"surface_energy_J_per_m2": 2.05, "work_function_eV": 3.91, "tensile_surface_stress_averaged_over_directions_N_per_m": 1.0, "outer_atoms_move_out_from_slab_middle_A": {"Cr": -0.02}, "moment_within_spheres_of_topmost_atoms_μB": {"Cr": 3.4}, "their_moment_within_spheres_in_the_crystal_μB": {"Cr": 2.65}}, "structure": {"origin_choice": 2, "cell": {"a": 5.372, "c": 6.942}, "sites": [["Zr", "4a", 0, 0.75, 0.125], ["Cr", "8d", 0, 0, 0.5]], "relaxed_in": "r²SCAN", "starting_structure": "a measured one from the Crystallography Open Database", "slab": {"atoms": 36, "thickness_A": 11.4, "surface_cell": {"a": 5.15, "b": 10.29, "gamma": 84.8}}}, "ground_state": {"method": "r²SCAN", "program": "dft", "energy_above_hull_meV_per_atom": 119, "magnetic_order": "antiferromagnetic"}, "notes_on_the_results": {"notes": ["Another cut of this face gives 2.08 J/m², as the mean of its two sides.", "The remaining notes are on the crystal's structure and ground state.", "Its volume ends 7% larger than in the measured structure from which it began, which is beyond the usual error.", "The crystal's relaxation began in space group Fd-3m with 6 atoms in the primitive cell, and didn't keep that symmetry."]}, "run_times": {"this_property": ["The learned potential PET-OMat, first guess at the structure, which DFT may not use (6 atoms): 8 s on 4 vCPUs (AMD EPYC).", "The learned potential PET-OMat, screening and relaxations of candidate slabs, 4 runs (at most 96 atoms): from 31 s (1 face) to 2.0 min (12 faces) on 16 vCPUs (Intel Xeon), summing to 3.7 min.", "r²SCAN relaxation in a fixed cell, 6 runs (spin-polarised, cell with vacuum, 6 steps): from 49 s (18 atoms, 49 k-points) to 2.5 min (36 atoms, 28 k-points) on 16 vCPUs (AMD EPYC), summing to 12 min.", "r²SCAN single point, 12 runs (spin-polarised): from 29 s (6 atoms, 1,936 k-points) to 4.8 min (18 atoms, 121 k-points, cell with vacuum) on 16 vCPUs (AMD EPYC), summing to 21 min.", "Together these used 9.8 vCPU-hours.", "These runs were for 6 cuts of its faces together."]}}